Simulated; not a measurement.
{"formula": "VNi9Si2", "space_group": "P4/mmm", "property": "electric field gradients and quadrupole couplings", "method": {"name": "r²SCAN", "program": "our DFT code", "known_error": "In our tests on 74 crystals, none a known magnet or with a U, 83 quadrupole couplings lay typically 10% from the measured ones, but small ones can be far off, and in four salts with nearly degenerate d orbitals Fe's Mössbauer splittings were mostly 1.6 to 3 times too large."}, "notes": ["The gradients are for atoms at rest. Vzz is the tensor's principal value of largest size. A coupling is the size of eQVzz/h, for the isotope's tabulated quadrupole moment Q (Stone, IAEA, INDC(NDS)-0833, 2021). A site's number counts its element's sites in the structure's order.", "The gradient at Ni1, Ni2, Ni3 and Ni4 is less sure than the known error says. In our repeats of gradients over 0.3 × 10²¹ V/m² that passed our other checks, our DFT code's and VASP's sizes differed by over a quarter at 17 of 48 sites of Ni and 12 of 44 of Ir, against 4% of all others.", "The gradients are those of the magnetic state, whose order, uneven filling of the orbitals or slight distortion can give a site a gradient or an asymmetry that the structure's symmetry forbids. Where it makes a site's atoms differ, the largest is given. An NQR line leaves out the hyperfine field of that order, which would split it."], "caution": "Some of these results are doubtful; see the notes after them.", "structure": {"cell": {"a": 3.485, "c": 10.432}, "sites": [["V", "1a", 0, 0, 0], ["Ni", "1c", 0.5, 0.5, 0], ["Ni", "2e", 0, 0.5, 0.5], ["Ni", "2h", 0.5, 0.5, 0.3344], ["Ni", "4i", 0, 0.5, 0.1682], ["Si", "2g", 0, 0, 0.3366]], "relaxed_in": "r²SCAN", "starting_structure": "a calculated one from the Alexandria database"}, "values": {"sites": {"V": {"Vzz_1e21_V_per_m2": 2.13, "asymmetry": 0.0, "Vzz_axis": "along c", "isotope": "51V", "quadrupole_coupling_size_MHz": 2.68, "highest_NQR_line_MHz": 0.575}, "Ni1": {"Vzz_1e21_V_per_m2": -3.94, "asymmetry": 0.0, "isotope": "61Ni", "quadrupole_coupling_size_MHz": 15.4, "highest_NQR_line_MHz": 7.72}, "Ni2": {"Vzz_1e21_V_per_m2": -4.93, "asymmetry": 0.02, "isotope": "61Ni", "quadrupole_coupling_size_MHz": 19.3, "highest_NQR_line_MHz": 9.65}, "Ni3": {"Vzz_1e21_V_per_m2": -4.81, "asymmetry": 0.0, "isotope": "61Ni", "quadrupole_coupling_size_MHz": 18.8, "highest_NQR_line_MHz": 9.41}, "Ni4": {"Vzz_1e21_V_per_m2": -4.37, "asymmetry": 0.23, "isotope": "61Ni", "quadrupole_coupling_size_MHz": 17.1, "highest_NQR_line_MHz": 8.64}, "Si": {"Vzz_1e21_V_per_m2": 0.11, "asymmetry": 0.0}}}, "ground_state": {"method": "r²SCAN", "program": "our DFT code", "energy_above_hull_meV_per_atom": 8, "magnetic_order": "ferromagnetic", "kind_of_order_is_decided_in_this_method": false}, "notes_on_the_results": {"notes": ["By Löwdin's projections, V's d orbitals hold 3.95 electrons, and dxy + dx²−y² − (dxz + dyz)/2 − dz² is +0.15, with z along the axis of Vzz. These counts move charge from anions to cations, so they compare only between sites with like neighbours, and to about 0.03 electron. A positive imbalance makes Vzz more positive, but uneven p orbitals, which aren't counted, often outweigh it.", "At Ni1, Ni2, Ni3, Ni4 and Si, a coarser mesh of k-points may change the gradient by up to a quarter, or by 0.04 × 10²¹ V/m² where it is small.", "The remaining notes are on the crystal's structure and ground state.", "The magnetic order is undecided, since the lowest states are too close to rank with confidence. DFT often gives a metal weak moments that the real one lacks, so this one's may not be real."]}, "run_times": {"this_property": ["Our DFT code, r²SCAN single point with electric field gradients, 2 runs (12 atoms, spin-polarised): 81 s (726 k-points) and 2.4 min (1,452 k-points) on 16 vCPUs (Intel Xeon).", "Our DFT code, r²SCAN single point (12 atoms, 768 k-points, spin-polarised): 2.5 min on 16 vCPUs (Intel Xeon).", "Together these used 99 vCPU-minutes."]}}